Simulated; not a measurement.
{"material": "amorphous SiO₂/largely crystalline HfO₂ with an oxide layer of 75% Pm and 25% W", "family": "dipole layers between amorphous silica and largely crystalline hafnia", "design": {"dopant": "W", "codopant": "Pm", "share": 75}, "added_cations_1e14_per_cm2": {"Pm": 5.44, "W": 1.81}, "method": "Learned potentials made this structure. NEP89 quenched the two films, and PET-MAD relaxed them, and then, with every mass set to 25 u, melted the middle of the stack at 5000 K, held it at 3200 K for 4.5 ps, cooled it to 1400 K in 9 ps and then to 100 K, and relaxed it. r²SCAN in our DFT code at 500 eV (PAW, Γ point, dipole correction) then relaxed it for up to 12 steps, towards 0.12 eV/Å. Atoms tagged 0 stayed where the potentials put them, and those tagged 2 moved as one body. The undoped stacks' and crystalline oxides' values were calculated beforehand in our DFT code, with the same PAW files. A threshold shift is the vacuum step of a blank, which is the same stack with a layer of HfO₂, less this stack's. The learned potential is poor for open 4f shells, so it melted La in place of Pm, and only the DFT relaxation tells the two apart. There Pm is trivalent, with its 4f electrons held in the core, so their levels are left out of the gap.", "check_against_measurements": "This method missed its check: for six elements, differences between mean shifts were 0.32 V off, where 0.25 was allowed and predicting no change gives 0.44. That supports a large change's direction, and not its size. The other quantities are unchecked. No measured shift was compared for Pm. No measured shift was compared for W.", "limits": "There is no silicon channel, gate metal or fixed charge, and the layer was put at the interface by hand. The potentials have no explicit long-range electrostatics. PET-MAD's energies favour large dipoles more than r²SCAN's do, so it probably exaggerates differences between layers. The slab's free faces can set its gap. The melt's height is fixed by an assumed volume for each oxide, which the added thickness mostly repeats.", "note": "This is one small glass. Its step scatters from glass to glass by 0.6 to 1.2 V, depending on the layer, so only the mean of many is a prediction. A state's shares are as our DFT code divides it among the atoms, and another division would give other shares.", "caution": "Some of these results are doubtful; see the notes after them.", "zero_of_the_shifts": "The blank only adds HfO₂ to HfO₂, which should shift nothing, yet its vacuum step lies 0.26 ± 0.05 V from that of the stack with no layer, for an unknown cause. So the zero of these shifts is unsure by about that much, and those from the blank were mostly more negative than the measured ones.", "threshold_shift_of_all_cells_V": {"mean": -0.418, "standard_error": 0.075, "cells": 128, "mean_from_the_stack_with_no_layer": -0.153}, "r2SCAN": {"vacuum_step_hafnia_less_silica_eV": -1.943, "slab_gap_eV": 3.012, "highest_filled_state_shares": {"Si": 0.04, "O": 0.92, "Hf": 0.0, "Pm": 0.03, "W": 0.0}, "lowest_empty_state_shares": {"Si": 0.0, "O": 0.4, "Hf": 0.06, "Pm": 0.0, "W": 0.53}, "threshold_shift_V": 0.547, "largest_force_left_eV_per_angstrom": 0.6, "dopants": {"Pm": {"effective_coordination_number": 5.51, "oxygen_bond_angstrom": 2.374, "share_of_its_oxygens_on_Si": 0.5, "share_of_its_oxygens_on_Hf": 0.47}, "W": {"effective_coordination_number": 4.29, "oxygen_bond_angstrom": 1.809, "share_of_its_oxygens_on_Si": 0.11, "share_of_its_oxygens_on_Hf": 0.56}}, "Si_O_Si_bridges": 39, "oxygens_on_one_Si": 18, "O_O_bonds": 0}, "structure_from_the_learned_potentials": {"cell_angstrom": [10.5, 10.5, 30.0], "elements": "Si O O Si O O O O O O O O O O Si O O O O Si O Si O Si O O O Si O O Si O Si Si O O O O O Si O O Si Si Si Si Si O O O O O O Si Si O O O Si Si Si Si O O O O O O Si Si O O O O Hf O O Hf Hf O O Hf O O O O O Hf Hf O O Hf Hf O O Hf O O O O O Hf O O O Hf Hf Hf O O Hf O O O Hf O O O O O O O O Hf O Hf Hf Hf Hf O O O O O O O O Hf Hf Hf Hf O O O O O O O Pm O O W Pm O Pm O Pm O O O O O W O Pm Pm O", "tags": "10011111001101001000000010101101100110010001010000011001001111001111100122122122222111111222112121112121222112121222112211221121211122121222111111111111111111111111111", "positions_angstrom": [[5.843, 5.701, 10.057], [6.033, 1.217, 6.5], [3.886, 8.082, 8.815], [6.13, 2.368, 14.471], [2.536, 0.515, 12.367], [9.903, 9.479, 13.315], [9.698, 0.633, 10.157], [8.511, 4.697, 13.082], [4.447, 2.524, 8.226], [1.002, 2.716, 5.463], [4.942, 2.92, 15.476], [6.888, 4.621, 10.828], [8.086, 0.843, 8.185], [1.508, 7.645, 9.961], [3.244, 1.565, 8.756], [6.092, 9.52, 8.032], [1.409, 5.667, 11.933], [9.304, 9.105, 8.234], [6.905, 5.936, 6.228], [1.547, 9.244, 6.066], [5.449, 5.414, 8.478], [9.769, 4.477, 8.695], [0.288, 3.91, 7.595], [2.596, 6.413, 6.189], [8.343, 2.484, 11.735], [10.462, 9.365, 5.787], [7.799, 9.468, 10.386], [6.982, 0.121, 7.202], [2.529, 3.188, 12.684], [4.483, 5.637, 10.875], [2.14, 1.703, 6.077], [6.215, 3.474, 13.179], [6.547, 8.605, 11.002], [4.805, 9.402, 9.003], [7.857, 9.764, 6.133], [9.268, 3.176, 9.491], [8.181, 7.47, 13.632], [8.753, 5.523, 8.005], [1.642, 5.239, 5.591], [4.008, 2.27, 16.655], [5.622, 3.816, 6.327], [9.032, 7.354, 6.17], [8.516, 5.862, 6.441], [9.574, 2.148, 10.696], [4.952, 2.414, 6.675], [2.155, 1.927, 11.729], [9.152, 8.893, 6.599], [4.192, 6.049, 6.17], [2.104, 0.169, 5.525], [2.278, 7.878, 5.484], [9.487, 4.816, 5.58], [2.789, 2.016, 10.224], [0.132, 7.069, 14.085], [5.515, 5.344, 6.842], [2.284, 7.912, 8.567], [5.229, 9.538, 10.537], [2.138, 6.531, 7.744], [2.01, 1.713, 7.714], [8.705, 10.218, 9.267], [9.606, 7.812, 13.071], [0.646, 6.533, 10.798], [7.488, 3.846, 12.144], [3.814, 0.082, 8.593], [1.738, 9.137, 7.67], [10.49, 5.427, 9.811], [0.486, 2.364, 11.508], [6.541, 7.184, 10.192], [9.165, 0.257, 15.918], [4.897, 7.353, 15.958], [0.465, 4.179, 6.005], [3.65, 2.209, 5.728], [6.2, 8.579, 12.542], [7.284, 10.11, 24.471], [2.036, 3.099, 24.488], [8.067, 1.456, 20.114], [2.036, 10.104, 24.476], [4.479, 6.596, 24.537], [2.622, 4.988, 20.465], [5.908, 3.099, 22.997], [9.723, 3.103, 24.534], [7.283, 3.106, 24.464], [0.663, 10.104, 23.004], [9.725, 6.606, 24.528], [2.724, 3.228, 16.837], [1.262, 8.786, 18.432], [7.319, 10.097, 20.231], [2.502, 0.586, 18.947], [4.446, 1.58, 19.966], [8.366, 3.04, 17.047], [2.035, 6.606, 24.487], [4.479, 3.094, 24.532], [0.665, 3.105, 23.013], [1.242, 1.462, 20.31], [1.402, 4.645, 18.916], [10.048, 4.854, 22.719], [7.677, 8.019, 20.461], [2.072, 8.352, 22.525], [3.936, 8.887, 18.565], [9.938, 1.163, 19.627], [6.663, 7.816, 18.726], [7.32, 8.353, 22.52], [1.915, 7.274, 14.861], [10.046, 8.355, 22.713], [0.841, 6.27, 20.917], [2.075, 4.856, 22.532], [8.578, 8.354, 24.102], [3.328, 1.346, 24.11], [4.763, 7.092, 19.127], [3.571, 8.366, 15.845], [7.322, 4.862, 22.516], [2.647, 9.054, 20.392], [4.479, 10.096, 24.535], [5.981, 6.83, 20.876], [9.725, 10.104, 24.528], [8.575, 1.354, 24.099], [7.319, 1.355, 22.513], [4.628, 6.445, 17.26], [8.659, 3.498, 19.503], [10.047, 1.357, 22.715], [4.792, 1.347, 22.713], [4.164, 10.245, 20.848], [8.535, 6.203, 20.528], [4.797, 4.85, 22.722], [3.328, 8.346, 24.11], [6.111, 2.587, 20.63], [10.054, 4.953, 20.15], [8.575, 4.854, 24.102], [2.733, 9.78, 17.263], [5.909, 10.1, 23.002], [2.002, 5.246, 14.904], [5.116, 6.303, 14.725], [3.051, 2.832, 20.452], [2.072, 1.359, 22.525], [4.795, 8.348, 22.719], [4.379, 5.077, 19.523], [7.285, 6.605, 24.481], [10.176, 3.776, 16.37], [0.666, 6.605, 23.01], [5.914, 6.6, 23.007], [3.331, 4.847, 24.115], [1.379, 4.639, 16.882], [3.144, 7.102, 20.358], [7.361, 4.644, 17.26], [7.616, 1.449, 18.142], [7.532, 2.609, 15.298], [1.308, 6.757, 16.866], [5.796, 0.901, 13.985], [6.256, 8.231, 15.998], [6.713, 4.723, 19.666], [4.803, 2.052, 18.067], [9.23, 8.49, 19.096], [10.431, 10.496, 14.74], [0.387, 4.134, 13.373], [9.977, 7.433, 11.55], [7.476, 9.59, 17.435], [1.011, 10.07, 20.968], [7.429, 5.971, 14.99], [3.514, 0.766, 16.227], [9.343, 8.072, 16.501], [0.381, 1.598, 14.268], [3.034, 7.614, 13.335], [1.27, 9.554, 15.574], [10.342, 7.642, 17.893], [9.838, 5.97, 18.307], [4.361, 9.749, 13.198], [3.77, 5.261, 12.87], [0.567, 3.301, 20.962]]}, "structure_after_r2SCAN": {"cell_angstrom": [10.5, 10.5, 30.0], "elements": "Si O O Si O O O O O O O O O O Si O O O O Si O Si O Si O O O Si O O Si O Si Si O O O O O Si O O Si Si Si Si Si O O O O O O Si Si O O O Si Si Si Si O O O O O O Si Si O O O O Hf O O Hf Hf O O Hf O O O O O Hf Hf O O Hf Hf O O Hf O O O O O Hf O O O Hf Hf Hf O O Hf O O O Hf O O O O O O O O Hf O Hf Hf Hf Hf O O O O O O O O Hf Hf Hf Hf O O O O O O O Pm O O W Pm O Pm O Pm O O O O O W O Pm Pm O", "tags": "10011111001101001000000010101101100110010001010000011001001111001111100122122122222111111222112121112121222112121222112211221121211122121222111111111111111111111111111", "positions_angstrom": [[6.002, 5.723, 9.991], [6.033, 1.217, 6.5], [3.886, 8.082, 8.815], [6.206, 2.467, 14.15], [2.621, 0.524, 12.323], [9.62, 9.611, 13.216], [9.853, 0.61, 10.061], [8.736, 4.605, 12.81], [4.447, 2.524, 8.226], [1.002, 2.716, 5.463], [5.052, 3.177, 15.098], [7.14, 4.636, 10.573], [8.086, 0.843, 8.185], [1.488, 7.65, 9.958], [3.244, 1.565, 8.756], [6.092, 9.52, 8.032], [1.386, 5.698, 11.927], [9.304, 9.105, 8.234], [6.905, 5.936, 6.228], [1.547, 9.244, 6.066], [5.449, 5.414, 8.478], [9.769, 4.477, 8.695], [0.288, 3.91, 7.595], [2.596, 6.413, 6.189], [8.354, 2.354, 11.597], [10.462, 9.365, 5.787], [7.842, 9.565, 10.364], [6.982, 0.121, 7.202], [2.572, 3.222, 12.649], [4.742, 5.613, 10.938], [2.14, 1.703, 6.077], [6.349, 3.645, 12.928], [6.657, 8.623, 10.952], [4.805, 9.402, 9.003], [7.857, 9.764, 6.133], [9.314, 3.148, 9.456], [8.344, 7.208, 13.805], [8.753, 5.523, 8.005], [1.642, 5.239, 5.591], [4.125, 2.53, 16.291], [5.622, 3.816, 6.327], [9.032, 7.354, 6.17], [8.516, 5.862, 6.441], [9.658, 2.104, 10.63], [4.952, 2.414, 6.675], [2.215, 1.942, 11.714], [9.152, 8.893, 6.599], [4.192, 6.049, 6.17], [2.104, 0.169, 5.525], [2.278, 7.878, 5.484], [9.487, 4.816, 5.58], [2.831, 2.052, 10.214], [0.344, 7.557, 13.963], [5.515, 5.344, 6.842], [2.284, 7.912, 8.567], [5.255, 9.494, 10.542], [2.138, 6.531, 7.744], [2.01, 1.713, 7.714], [8.761, 10.25, 9.236], [9.558, 7.889, 13.057], [0.596, 6.556, 10.8], [7.657, 3.823, 11.881], [3.814, 0.082, 8.593], [1.738, 9.137, 7.67], [10.467, 5.436, 9.813], [0.541, 2.384, 11.468], [6.664, 7.227, 10.102], [9.294, 0.48, 15.78], [5.164, 7.615, 15.531], [0.465, 4.179, 6.005], [3.65, 2.209, 5.728], [6.437, 8.628, 12.504], [7.48, 10.212, 24.02], [2.232, 3.2, 24.038], [8.283, 1.531, 19.668], [2.232, 10.205, 24.026], [4.675, 6.698, 24.087], [2.914, 5.138, 20.029], [6.104, 3.201, 22.546], [9.919, 3.204, 24.084], [7.479, 3.208, 24.014], [0.859, 10.206, 22.554], [9.921, 6.708, 24.078], [2.797, 3.427, 16.425], [1.587, 9.013, 18.131], [7.706, 10.125, 19.741], [2.808, 0.779, 18.578], [4.64, 1.765, 19.547], [8.556, 3.091, 16.732], [2.232, 6.708, 24.036], [4.676, 3.195, 24.082], [0.861, 3.207, 22.563], [1.429, 1.574, 19.849], [1.668, 4.673, 18.558], [10.245, 4.955, 22.268], [7.953, 8.052, 20.053], [2.268, 8.453, 22.074], [4.217, 9.057, 18.145], [10.157, 1.273, 19.087], [6.99, 7.88, 18.301], [7.516, 8.455, 22.069], [2.125, 7.488, 14.594], [10.243, 8.457, 22.262], [1.051, 6.364, 20.447], [2.271, 4.958, 22.081], [8.774, 8.456, 23.651], [3.524, 1.448, 23.659], [5.043, 7.254, 18.678], [3.822, 8.632, 15.388], [7.518, 4.963, 22.065], [2.922, 9.202, 19.963], [4.675, 10.198, 24.084], [6.23, 6.892, 20.438], [9.921, 10.206, 24.077], [8.771, 1.456, 23.648], [7.515, 1.456, 22.062], [4.887, 6.677, 16.813], [8.875, 3.56, 18.916], [10.244, 1.459, 22.264], [4.988, 1.449, 22.263], [4.483, 10.37, 20.414], [8.717, 6.169, 20.036], [4.993, 4.952, 22.271], [3.524, 8.448, 23.66], [6.356, 2.754, 20.208], [10.296, 5.016, 19.67], [8.771, 4.955, 23.651], [3.006, 9.965, 16.846], [6.106, 10.201, 22.552], [2.029, 5.423, 14.621], [5.271, 6.477, 14.35], [3.281, 3.007, 20.122], [2.268, 1.46, 22.074], [4.992, 8.449, 22.269], [4.66, 5.233, 19.056], [7.481, 6.707, 24.03], [10.301, 3.896, 15.892], [0.862, 6.706, 22.559], [6.11, 6.702, 22.557], [3.527, 4.949, 23.664], [1.453, 4.852, 16.545], [3.403, 7.25, 19.914], [7.513, 4.7, 16.875], [7.691, 1.484, 17.765], [7.608, 2.711, 14.983], [1.698, 6.962, 16.651], [5.81, 1.037, 13.642], [6.382, 8.624, 15.654], [6.946, 4.823, 19.257], [4.948, 2.387, 17.692], [9.718, 8.415, 19.037], [10.465, 10.543, 14.547], [0.473, 4.056, 13.316], [9.895, 7.442, 11.531], [7.705, 9.691, 17.063], [1.256, 10.203, 20.534], [7.301, 5.474, 14.603], [3.714, 1.002, 15.888], [9.681, 8.427, 16.375], [0.424, 1.612, 14.001], [3.201, 7.673, 13.016], [1.442, 9.734, 15.31], [10.702, 7.806, 17.655], [10.188, 6.03, 17.804], [4.514, 9.772, 12.965], [3.691, 5.329, 12.741], [0.672, 3.348, 20.531]]}, "notes_on_the_results": {"known_limit": "Where our DFT code holds a lanthanide's 4f shell in the core, it uses pslibrary's PAW files with an added f projector. That projector was set by agreement with VASP, so a repeat in VASP isn't wholly independent. "}, "run_times": ["melt and quench of 2 cells with the learned potential PET-MAD, 64 runs (167 atoms): 3,200 to 5,192 s each on 4 vCPUs (AMD EPYC, Intel Xeon).", "r²SCAN relaxation in our DFT code, 128 runs (167 atoms): 168 to 844 s each on 16 vCPUs (AMD EPYC, Intel Xeon).", "HSE06 single point in our DFT code, 4 runs (167 atoms): 476 to 1,114 s each on 16 vCPUs (AMD EPYC, Intel Xeon)."]}